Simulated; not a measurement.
{"series": "SiIOCH(CH2N(CH3)2)(CH3)*, on the clean faces of conductors", "what_changes": "the face", "about": "These values are gathered from the members' own records, and the series may have further members that aren't given here. A pair of members is compared in the methods that have both. The methods disagree on it if two put it in opposite orders, each by more than any stated margin, and it's otherwise too close to tell if one is within that margin. Signs are counted likewise. A percentage is null where the mean size is within the margin. Agreement between methods doesn't show that they're right.", "quantities": [{"quantity": "the energy of 5 CH4(g) + NH3(g) + H2O(g) + SiH4(g) + HI(g) → SiIOCH(CH2N(CH3)2)(CH3)* + 9 H2(g), in eV", "methods_and_checks": ["Plane-wave PAW DFT. rev-vdW-DF2 made the structures and vibrations, from starts that learned potentials proposed, and r²SCAN+rVV10, optB88-vdW and RPBE are single points on those structures. optB88-vdW is close kin to rev-vdW-DF2, so their agreement shows little, and RPBE has no dispersion, so it binds large fragments too weakly. A star marks what is adsorbed. Each fragment is alone in its cell on a clean face, where a film that grows is crowded and rough. Energies are electronic, with no zero-point energy unless they say so. Against 9 binding energies of H, O and small molecules on Ru, Rh and Ir, derived from measurements, the mean absolute error was 0.33 eV (29% of the mean size) in rev-vdW-DF2, 0.49 (43%) in r²SCAN+rVV10, 0.33 (29%) in optB88-vdW and 0.29 (25%) in RPBE. In rev-vdW-DF2, all of them were too strong. RPBE's error is mostly that of NH₃ and two alkanes, which it binds too weakly or not at all. In rev-vdW-DF2, 7 differences between them of over 0.2 eV (0.61 on average) were 25% off, and 100% had the right sign. So rev-vdW-DF2 missed our pass mark (0.2 eV and 25%, with differences under 50% off and 85% right in sign). Trends between faces are barely tested. No measured case had a halogen, a precursor or a large ligand, or was on Mo or a compound."], "members": [{"member": "NiSi(010)", "note": "In DFT 1 of its 5 starts didn't stay whole, and the lowest of those became dmap* + SiI*, so this minimum may be a high and short-lived one, whose energy is no guide to how strongly the face binds it.", "rev-vdW-DF2": 0.73, "r²SCAN+rVV10": 0.87, "optB88-vdW": 0.64, "RPBE": 4.1}, {"member": "NiSi(111)", "rev-vdW-DF2": 1.26, "r²SCAN+rVV10": 1.56, "optB88-vdW": 1.19, "RPBE": 4.46}, {"member": "NiSi₂(111)", "rev-vdW-DF2": 1.87, "r²SCAN+rVV10": 2.32, "optB88-vdW": 1.7, "RPBE": 4.93}, {"member": "δ-Ni₂Si(100)", "rev-vdW-DF2": 0.21, "r²SCAN+rVV10": 0.48, "optB88-vdW": 0.14, "RPBE": 3.41}], "agreement": {"margin": 0.05, "all methods but RPBE": {"on_each_member's_sign": {"agree": 4, "disagree": 0}, "on_each_pair's_order": {"agree": 6, "disagree": 0}}, "all methods": {"on_each_member's_sign": {"agree": 4, "disagree": 0}, "on_each_pair's_order": {"agree": 6, "disagree": 0}}, "r²SCAN+rVV10 against rev-vdW-DF2": {"on_each_member's_sign": {"agree": 4, "disagree": 0}, "on_each_pair's_order": {"agree": 6, "disagree": 0}, "mean_difference": 0.29, "mean_absolute_difference_as_percent_of_the_mean_size": 28.5, "mean_absolute_difference_in_changes_between_members_as_percent_of_their_mean_size": 17.4}, "optB88-vdW against rev-vdW-DF2": {"on_each_member's_sign": {"agree": 4, "disagree": 0}, "on_each_pair's_order": {"agree": 6, "disagree": 0}, "mean_difference": -0.1, "mean_absolute_difference_as_percent_of_the_mean_size": 9.8, "mean_absolute_difference_in_changes_between_members_as_percent_of_their_mean_size": 5.8}, "RPBE against rev-vdW-DF2": {"on_each_member's_sign": {"agree": 4, "disagree": 0}, "on_each_pair's_order": {"agree": 6, "disagree": 0}, "mean_difference": 3.21, "mean_absolute_difference_as_percent_of_the_mean_size": 315.2, "mean_absolute_difference_in_changes_between_members_as_percent_of_their_mean_size": 16.9}}}]}